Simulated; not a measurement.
{"formula": "BaAu2Ge2", "space_group": "P4/nmm", "property": "optical response and colour of a metal", "method": {"name": "r²SCAN", "program": "dft", "known_error": "In our tests on 21 metals, its reflectance near 633 nm missed the measured one by 4 percentage points in the median, but by 19 to 28 in copper, TiN and AuAl₂, and in an earlier test by 38 in VN."}, "notes": ["The spectrum is that of independent particles, without local fields or spin–orbit coupling. The free electrons' damping isn't calculated, but taken as 0.1 eV. The transitions between bands are smeared by 0.1 eV, and their lifetimes, which would smooth peaks and dips, are left out.", "A reflectance is a flat surface's at normal incidence, and the colour is that of its mirror reflection in daylight. They and ε are means over polarisations. The film is free-standing and has that mean ε, and the sunlight is AM1.5G. The sphere is far smaller than the wavelength, and a value for a range is a mean over photon energy.", "r²SCAN puts the filled d bands of Au too high, so any transitions from them begin too low, in a true metal by some tenths of an eV.", "The lowest plasmon is taken as the first energy at which ε₁ rises through zero with an ε₂ under 2, or under 5 if that zero is sharp. The strongest peak of energy loss can lie far higher. Over 8 eV ε₁ often grazes zero, so the plasmon can be many eV wide, and another zero could have counted. Its energy hasn't been tested against measurement."], "caution": "The crystal's structure or ground state is in some doubt; see the notes after the results.", "structure": {"origin_choice": 2, "cell": {"a": 4.627, "c": 10.624}, "sites": [["Ba", "2c", 0.25, 0.25, 0.2491], ["Au", "2a", 0.75, 0.25, 0], ["Au", "2c", 0.25, 0.25, 0.6232], ["Ge", "2b", 0.75, 0.25, 0.5], ["Ge", "2c", 0.25, 0.25, 0.8735]], "relaxed_in": "r²SCAN", "starting_structure": "a calculated one from the Open Quantum Materials Database"}, "values": {"unscreened_plasma_energy_of_free_electrons_eV": 4.67, "least_unscreened_plasma_energy_over_polarisations_eV": 3.16, "polarisation_of_plasmon_and_onset": "across c", "lowest_plasmon_eV": 11.76, "interband_onset_eV": null, "reflectance_percent": {"450 nm": 46, "550 nm": 50, "633 nm": 53, "650 nm": 55}, "permittivity_at_633_nm": {"ε1": -3.5, "ε2": 13}, "interband_ε2": {"0.5 eV": 61, "0.75 eV": 37, "1 eV": 19, "1.25 eV": 20, "1.5 eV": 18, "2 eV": 13, "3 eV": 11, "5 eV": 6.7}, "plasmonic_quality_−ε1/ε2_at_633_nm": 0.27, "colour_CIELAB": {"L*": 76, "a*": 1, "b*": 4, "C*": 4}, "sunlight_absorbed_by_an_opaque_piece_percent": 40, "daylight_through_a_10_nm_film_percent": 34, "width_of_hyperbolic_range_eV": 0.0, "absorption_of_a_small_sphere_in_water_um2_per_um3": {"400 to 700 nm": 21, "700 to 1350 nm": 6.8}, "mean_interband_ε2_from_800_to_2500_nm": 28}, "ground_state": {"method": "r²SCAN", "program": "dft", "energy_above_hull_meV_per_atom": 8, "magnetic_order": "none"}, "notes_on_the_results": {"notes": ["The free electrons' plasma energy is 4.67 eV (5.3 across c and 3.2 along c). The plasmon is given for light polarised across c, where the crystal conducts best. That polarisation's ε₁ first rises through zero at 4.54 eV, but with an ε₂ of 5.5 that is too damped to count as a plasmon. The lowest zero that is sharp, or has little loss, is the plasmon at 11.76 eV.", "For light polarised across c, the ε₂ of the transitions between bands is already over 1 at 0.3 eV, the lowest energy that is looked at, so no onset is given. A clear window, in which it stays under 1 just above the plasmon, is looked for only where the plasmon lies under 5 eV.", "At 633 nm, depending on the polarisation, it reflects 56% across c and 48% along c, a contrast of 8 points.", "The absorption of a small sphere of it in water has no strong, clear peak between 0.5 and 5 eV, but rises to 60 μm² per μm³ by 5 eV. The sphere's plasmon needs ε₁ near −3.5 and a small ε₂.", "From 2.41 eV to 3.39 eV, ε₁ is negative for one polarisation and positive for another, and that is the widest of several such stretches. But to count as hyperbolic it has to be larger in size than ε₂ in both, and no such range is 0.05 eV wide. Within that stretch it comes nearest at 2.72 eV, where ε is −2.9 + 11i across c and 2.4 + 9.7i along c.", "The remaining notes are on the crystal's structure and ground state.", "Learned potentials relaxed some other structures of this formula and put them higher, and DFT didn't calculate them, so one may still be lower."]}, "run_times": {"this_property": ["r²SCAN single point with independent-particle optics (10 atoms, 256 k-points, 128-point k-mesh for the optics, 153 bands, k·p interpolation between the k-points): 79 s on 4 vCPUs (AMD EPYC)."]}}